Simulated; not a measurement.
{"formula": "Ag3InGa2Se6", "space_group": "I-4", "property": "point defect", "of": {"defect": "Ga vacancy", "site": ["Ga", "2b", 0, 0, 0.5]}, "method": {"name": "HSE06 supercell at one k-point, with the atoms held where r²SCAN+rVV10 left them after a search in PBEsol, and corrected for its size", "program": "VASP 6.6.1, with our DFT code for the band gap and the permittivities, and pydefect 0.10.1 for the correction"}, "notes": ["Charges from +3 to −3 were calculated, in a supercell of 96 atoms whose images lie 12.1 Å apart. There, at one mean-value k-point, away from Γ, VASP relaxed 41 defect structures with PBEsol, and then, with r²SCAN+rVV10, the best at each charge that the defect held. A relaxation stops, often at its first step in the second functional, once it is predicted to gain under 4 meV more in the first or 8 meV in the second, and that gain is counted. One that runs out of steps may have up to 50 meV left. The size correction (after Kumagai and Oba) uses a static permittivity taken as 10.7 to 10.8 by axis. In our DFT code's perturbation theory with r²SCAN a polar vibration is too near zero in frequency to fix the permittivity, and that vibration is taken as real and very soft. Of three sites it is on the one that is lowest at a charge of −3, by 0.02 and 0.06 eV in PBEsol. Its other charges were started only there, and on another site its levels may differ.", "The remaining notes are on the crystal's structure and ground state.", "r²SCAN+rVV10 puts Cu's and Ag's filled d levels too high, so such a compound's gap is typically 0.6 to 1.1 eV too narrow, and can close."], "caution": "Some of these results are doubtful; see the notes after them.", "structure": {"cell": {"a": 6.027, "c": 33.686}, "sites": [["Ag", "2a", 0, 0, 0], ["Ag", "2c", 0, 0.5, 0.25], ["Ag", "4e", 0, 0, 0.3364], ["Ag", "4f", 0, 0.5, 0.5798], ["In", "4e", 0, 0, 0.166], ["Ga", "2b", 0, 0, 0.5], ["Ga", "2d", 0, 0.5, 0.75], ["Ga", "4f", 0, 0.5, 0.0804], ["Se", "8g", 0.2189, 0.2512, 0.46], ["Se", "8g", 0.229, 0.2606, 0.1204], ["Se", "8g", 0.2341, 0.2666, 0.7904]], "relaxed_in": "r²SCAN+rVV10", "starting_structure": "a calculated one from the Materials Project"}, "values": {"host_band_gap_eV": 1.26, "stable_charges": null, "transition_levels": [{"charges": "+2/+1", "above_valence_band_eV": null, "below_conduction_band_eV": null}, {"charges": "+1/0", "above_valence_band_eV": null, "below_conduction_band_eV": null}, {"charges": "0/-1", "above_valence_band_eV": 0.62, "below_conduction_band_eV": 0.64}, {"charges": "-1/-2", "above_valence_band_eV": 0.69, "below_conduction_band_eV": 0.57}, {"charges": "-2/-3", "above_valence_band_eV": 0.94, "below_conduction_band_eV": 0.32}]}, "ground_state": {"method": "r²SCAN+rVV10", "program": "our DFT code", "energy_above_hull_meV_per_atom": 1, "magnetic_order": "none"}, "notes_on_the_results": {"notes": ["VASP then ran HSE06 on seven of the defect's structures and on the perfect cell, with the atoms held. Those are the states that were stable in r²SCAN or might become so, and the hybrid hasn't tested any other charge. The valence-band top is the perfect cell's highest level, moved by r²SCAN's step from its k-point to the true top, and the gap of 1.3 eV is HSE06's by our DFT code.", "The study in r²SCAN has these doubts. The closed shell at a charge of +1 came out unstable beside a stable open one, from whose structure it wasn't started. So a lower form or spin of it may have been missed, and its energy and levels aren't settled. The hybrid ran only on its structures, so a level beside a charge of +1 isn't settled here either.", "As the Fermi level rises through the gap, the defect's charge seems to go from +2 to +1, then 0, then −1, then −2, then −3. (+2/+1) isn't settled, and came out 0.22 eV above the valence-band top and 1.04 eV below the conduction-band bottom. (+1/0) isn't settled, and came out 0.24 eV above the valence-band top and 1.02 eV below the conduction-band bottom. (0/−1) lies 0.62 eV above the valence-band top and 0.64 eV below the conduction-band bottom. (−1/−2) lies 0.69 eV above the valence-band top and 0.57 eV below the conduction-band bottom. (−2/−3) lies 0.94 eV above the valence-band top and 0.32 eV below the conduction-band bottom.", "Counting from the valence-band top, the study from r²SCAN+rVV10's energies, in the same gap, has (+2/0) at 0.07 eV; (0/−1) at 0.22 eV; (−1/−2) at 0.78 eV; (−2/−3) at 1.09 eV. Not all of that study's levels are settled.", "At a charge of −3, its 4 nearest Se (at first 2.42 Å away) move about 0.25 Å inwards. At a charge of −2, with one unpaired electron and 49% of the atoms' spin on four Se, its 4 nearest Se (at first 2.42 Å away) move about 0.25 Å inwards. At a charge of −1, with two unpaired electrons and 49% of the atoms' spin on four Se, its 4 nearest Se (at first 2.42 Å away) move about 0.25 Å inwards. At a charge of 0, with one unpaired electron and 53% of the atoms' spin on two Se and one Ag, its 4 nearest Se (at first 2.42 Å away) move by 0.2 to 0.6 Å inwards, and two Se have formed a bond of 2.47 Å. At a charge of +1, one Se atom nearby moves 3.0 Å, into the empty site, and then has 3 Se at 2.48 to 2.70 Å.", "At a charge of −1 or above, the vacancy's holes can bond the anions around it in many ways. So further starting structures brought those anions together, or moved one towards the empty site. The most promising new structures, if any, were also relaxed in r²SCAN+rVV10, and count where it finds them clearly lower. A still lower one isn't ruled out. That near the valence-band top, and at so high a charge, (+2/+1) may not lie in the gap at all, given the error of the correction for the cell's size.", "Each charge's spin was chosen at a k-point that splits degenerate levels, and in PBEsol unless another came close there, so a higher one may be the true one. At a charge of +1 it has in effect become Se on Ga's site beside a vacancy of Se. No barrier to that change was calculated, so a plain vacancy may persist, with other levels. Only the nearest neighbours are listed, so longer bonds may be left out.", "The charge −1 is stable by only 0.03 eV, which is within this method's error, so it may not be stable at all."], "on_the_method": {"known_error": "This sort of defect wasn't checked systematically, but donors' levels deeper than 0.1 eV were 0.3 eV from measured ones on average, and anion vacancies' 0.5 eV."}}, "run_times": {"this_property": ["Our DFT code, r²SCAN single point, 2 runs (24 atoms): 25 s (25 k-points) and 48 s (72 k-points) on 4 vCPUs (Intel Xeon 6975P-C).", "Our DFT code, r²SCAN single point with band energies (24 atoms, 49 k-points, bands at 44 k-points): 1.7 min on 4 vCPUs (Intel Xeon 6975P-C).", "Our DFT code, r²SCAN single point with band energies (24 atoms, 49 k-points, bands at 3 k-points): 24 s on 16 vCPUs (AMD EPYC).", "Our DFT code, HSE06 single point with band energies (24 atoms, 25 k-points, bands at 1 k-point): 6.4 min on 32 vCPUs (AMD EPYC).", "Our DFT code, r²SCAN single point with band energies (24 atoms, 49 k-points, bands at 4 k-points): 68 s on 4 vCPUs (Intel Xeon 6975P-C).", "Our DFT code, r²SCAN DFPT Γ-point phonons, permittivity and Born charges with their ground state (24 atoms, 72 k-points, further k-points of its own for the field's response): 6.0 min on 16 vCPUs (AMD EPYC).", "pydefect, finite-size charge corrections, 59 runs: 2 to 6 s each on 4 vCPUs (AMD EPYC), summing to 3.0 min.", "Its runs, timed or not, include those on the perfect crystal, and the semilocal search for the defect's structures."]}}